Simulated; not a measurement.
{"formula": "LaCo4Ge4", "space_group": "I4/m", "property": "Bader charges", "method": {"name": "r²SCAN, with Bader's analysis of the density", "program": "our DFT code", "known_error": "In our tests on over 100 crystals, our DFT code's and VASP's mean charges of an element differed by 0.01 e in the median, and by about 0.3 e at most, in perchlorates, where our DFT code's match a calculation with all the electrons."}, "notes": ["A Bader charge is not an oxidation state: in a salt it's usually smaller, and in an alloy it also counts how the atoms share the space.", "Our own script averages the atoms' charges, and gives any maximum of the density on a bond between two like atoms of a non-metal or metalloid to those atoms.", "Electrons between the atoms, as in an electride, count as an atom's unless the density has a maximum there.", "The remaining notes are on the crystal's structure and ground state.", "r²SCAN puts the magnetic metals Cr, Fe and Co too low in energy beside many of their compounds, so one that has been made can seem unstable, most of all where that element is among its competing phases.", "r²SCAN can give a metal moments that are too large, or that the real one lacks, and can choose the wrong order."], "structure": {"cell": {"a": 7.994, "c": 4.395}, "sites": [["La", "2a", 0, 0, 0], ["Co", "8h", 0.1019, 0.3833, 0], ["Ge", "8h", 0.2114, 0.6539, 0]], "relaxed_in": "r²SCAN", "starting_structure": "a calculated one from the Alexandria database"}, "values": {"mean_charges_e": {"La": 1.51, "Co": -0.15, "Ge": -0.23}, "mean_basin_volumes_Å3": {"La": 22.3, "Co": 12.2, "Ge": 17.3}}, "ground_state": {"method": "r²SCAN", "program": "our DFT code", "energy_above_hull_meV_per_atom": 83, "magnetic_order": "antiferromagnetic"}, "run_times": {"this_property": ["Our DFT code, r²SCAN single point with Bader charges (18 atoms, 384 k-points, spin-polarised): 70 s on 16 vCPUs (Intel Xeon)."]}}